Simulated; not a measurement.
{"formula": "LiMg4Os2H13", "space_group": "P6_3/mmc", "property": "point defect", "of": {"defect": "interstitial Mg"}, "method": {"name": "HSE06 supercell at one k-point, with the atoms held where r²SCAN left them after a search in PBEsol, and corrected for its size", "program": "VASP 6.6.1, with our DFT code for the band gap and the permittivities, and pydefect 0.10.1 for the correction"}, "notes": ["Charges from +2 to −2 were calculated, in a supercell of 160 atoms whose images lie 9.4 Å apart. There, at one mean-value k-point, away from Γ, VASP relaxed eleven defect structures with PBEsol, and then, with r²SCAN, the best at each charge that the defect held. A relaxation stops, often at its first step in the second functional, once it is predicted to gain under 4 meV more in the first or 8 meV in the second, and that gain is counted. One that runs out of steps may have up to 50 meV left. The size correction (after Kumagai and Oba) uses a static permittivity of 8.5 to 18.9 by axis.", "In such a compound of Os, HSE06's gap may be too wide as well as too narrow, and the levels' depths err with it.", "The remaining notes are on the crystal's structure and ground state.", "The gap in r²SCAN is typically 20 to 30% too narrow, by our tests.", "With spin–orbit coupling a gap in r²SCAN is usually too narrow, so it needn't be nearer the real one than the gap without."], "caution": "Some of these results are doubtful; see the notes after them.", "values": {"host_band_gap_eV": 4.59, "stable_charges": null, "transition_levels": [{"charges": "+2/0", "above_valence_band_eV": null, "below_conduction_band_eV": null}]}, "structure": {"cell": {"a": 4.696, "c": 18.359}, "sites": [["Li", "2c", "1/3", "2/3", 0.25], ["Mg", "4e", 0, 0, 0.1493], ["Mg", "4f", "1/3", "2/3", 0.5525], ["Os", "4f", "1/3", "2/3", 0.1046], ["H", "2b", 0, 0, 0.25], ["H", "12k", 0.1648, 0.3296, 0.0514], ["H", "12k", 0.4992, 0.9984, 0.1604]], "relaxed_in": "r²SCAN", "starting_structure": "a calculated one from the Materials Project"}, "ground_state": {"method": "r²SCAN", "program": "our DFT code", "energy_above_hull_meV_per_atom": 0, "magnetic_order": "none"}, "notes_on_the_results": {"notes": ["VASP then ran HSE06 on two of the defect's structures and on the perfect cell, with the atoms held. Those are the states that were stable in r²SCAN or might become so, and the hybrid hasn't tested any other charge. The valence-band top is the perfect cell's highest level, moved by r²SCAN's step from its k-point to the true top, and the gap of 4.6 eV is HSE06's by our DFT code. These values leave out spin–orbit coupling, which narrows the ground state's gap by 0.13 eV.", "As the Fermi level rises through the gap, the defect's charge seems to go from +2 to 0. (+2/0) isn't settled: at a charge of +1, the search for a trapped electron found only one that has at most a quarter of its orbital on any one atom, and whose depth this method can't give. Whatever that state's energy, the charges +2 and 0 cross 3.72 eV above the valence-band top and 0.87 eV below the conduction-band bottom. The charge of 0 may not be stable at all, since the state at a charge of +1 may lie lower. No negative state was found to be stable in the gap.", "Counting from the valence-band top, the study from r²SCAN's energies, in the same gap, has (+2/0) unsettled at 3.78 eV.", "At a charge of +2, it has 8 H at 2.08 to 2.37 Å, and one Li atom has moved 2.7 Å away from it. At a charge of 0, it has 7 H at 2.02 to 2.25 Å.", "Only its likeliest places were calculated, so a lower one may have been missed. At a charge of +2 it has pushed one Li so far that it may have taken that atom's site, and left that atom as the interstitial. The two may then cost less apart. Only the nearest neighbours are listed, so longer bonds may be left out."], "on_the_method": {"known_error": "This sort of defect wasn't checked systematically, but donors' levels deeper than 0.1 eV were 0.3 eV from measured ones on average, and anion vacancies' 0.5 eV."}}, "run_times": {"this_property": ["Our DFT code, HSE06 single point with band energies (40 atoms, 16 k-points, bands at 1 k-point): 35 s on 16 vCPUs (AMD EPYC).", "Our DFT code, r²SCAN single point with band energies (40 atoms, 72 k-points, bands at 4 k-points): 14 s on 4 vCPUs (AMD EPYC).", "Our DFT code, r²SCAN DFPT Γ-point phonons, permittivity and Born charges with their ground state (40 atoms, 50 k-points, further k-points of its own for the field's response): 68 s on 16 vCPUs (AMD EPYC).", "pydefect, finite-size charge corrections, 19 runs: 2 to 6 s each on 4 vCPUs (AMD EPYC), summing to 64 s.", "Its runs, timed or not, include those on the perfect crystal, and the semilocal search for the defect's structures."]}}